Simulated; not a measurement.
{"formula": "BaSn2O2(OH)2", "space_group": "P2_1/m", "property": "point defect", "of": {"defect": "H vacancy", "site": ["H", "2e", 0.7042, 0.25, 0.7808]}, "method": {"name": "HSE06 supercell at one k-point, with the atoms held where r²SCAN+rVV10 left them after a search in PBEsol, and corrected for its size", "program": "VASP 6.6.1, with our DFT code for the band gap and the permittivities, and pydefect 0.10.1 for the correction", "known_error": "This sort of defect wasn't checked systematically, but donors' levels deeper than 0.1 eV were 0.3 eV from measured ones on average, and anion vacancies' 0.5 eV; it binds localised holes less deeply than our study in r²SCAN, by up to 2 eV in the widest gaps."}, "notes": ["The remaining notes are on the crystal's structure and ground state.", "The gap in r²SCAN+rVV10 is typically 20 to 30% too narrow, by our tests."], "caution": "Some of these results are doubtful; see the notes after them.", "structure": {"cell": {"a": 7.181, "b": 5.731, "c": 7.514, "beta": 108.46}, "sites": [["Ba", "2e", 0.191, 0.25, 0.4351], ["Sn", "2e", 0.0873, 0.25, 0.8927], ["Sn", "2e", 0.6475, 0.25, 0.1425], ["O", "2e", 0.5289, 0.25, 0.3593], ["O", "2e", 0.7942, 0.25, 0.7081], ["O", "4f", 0.1466, 0.5013, 0.7247], ["H", "2e", 0.6348, 0.25, 0.4805], ["H", "2e", 0.7042, 0.25, 0.7808]], "relaxed_in": "r²SCAN+rVV10", "starting_structure": "a measured one from the Crystallography Open Database"}, "values": {"host_band_gap_eV": 2.65, "stable_charges": [1, -1], "further_charges_may_be_stable": true, "transition_levels": [{"charges": "+1/-1", "above_valence_band_eV": 0.72, "below_conduction_band_eV": 1.93}]}, "ground_state": {"method": "r²SCAN+rVV10", "program": "our DFT code", "energy_above_hull_meV_per_atom": 30, "magnetic_order": "none"}, "notes_on_the_results": {"notes": ["Charges from +1 to −3 were calculated, in a supercell of 72 atoms whose images lie 10.3 Å apart. There, at one mean-value k-point, away from Γ, VASP relaxed about 18 defect structures with PBEsol, and then, with r²SCAN+rVV10, the best at each charge that the defect held. A relaxation stops, often at its first step in the second functional, once it is predicted to gain under 4 meV more in the first or 8 meV in the second, and that gain is counted. One that runs out of steps may have up to 50 meV left. The size correction (after Kumagai and Oba) uses a static permittivity of 7.1 to 15.0 by axis. Of two sites it is on the one that is lowest at a charge of −1, by 0.30 eV in PBEsol. Its other charges were started only there, and on another site its levels may differ.", "VASP then ran HSE06 on five of the defect's structures and on the perfect cell, with the atoms held. Those are the states that were stable in r²SCAN or might become so, and the hybrid hasn't tested any other charge. The valence-band top is the perfect cell's highest level, moved by r²SCAN's step from its k-point to the true top, and the gap of 2.7 eV is HSE06's by our DFT code. These values leave out spin–orbit coupling, which hardly changes the ground state's gap.", "As the Fermi level rises through the gap, the defect's charge goes from +1 to −1. (+1/−1) lies 0.72 eV above the valence-band top and 1.93 eV below the conduction-band bottom. It takes more than one electron at once (negative U), and there the charge 0 lies 0.26 eV higher.", "Counting from the valence-band top, the study from r²SCAN+rVV10's energies, in the same gap, has (+1/0) at 0.59 eV; (0/−1) at 0.70 eV. That study's energy at a charge of 0 isn't plain r²SCAN's, whose self-interaction tends to spread a carrier. The trapped hole's energy is taken from its orbital, as calculated in the same structure without that carrier.", "At a charge of −1, its nearest O (at first 0.97 Å away) moves about 0.35 Å outwards. At a charge of +1, one O atom nearby moves 1.4 Å, into the empty site, and then has 2 Sn at 1.98 to 2.24 Å and 1 H at 2.33 Å, while one other O atom moves 0.7 Å towards the site.", "With self-interaction taken out, the study in r²SCAN traps a hole 0.70 eV from the valence-band top, at a charge of 0. Methods can differ by half an eV or more on such a carrier, even on one structure.", "No charge more positive than +1 was calculated, though one was stable low in the gap for most such vacancies that we took further, so a level may be missing. At a charge of +1 it has in effect become O on H's site beside a vacancy of O. No barrier to that change was calculated, so a plain vacancy may persist, with other levels. Only the nearest neighbours are listed, so longer bonds may be left out.", "HSE06 often makes so wide a gap too narrow, by a few tenths of an eV or, in the widest, by over 2 eV, so levels may lie further from one edge or both than is given, and one just inside the true gap may be missed.", "At positive charges the search also started with the atom that has lost its H bonded to a neighbouring one. The sites were compared without such starts, which only the reported one had. Where that left a charge with several likely forms, r²SCAN+rVV10 relaxed each, and chose among them. At 0 the hybrid was also run on a form or spin that lay a little higher, and took the lower by its own energies. A lower form that none of the starts leads to isn't ruled out.", "The remaining notes are on the crystal's structure and ground state.", "The crystal's relaxation began in space group P2_1 with 18 atoms in the primitive cell, and ended within 0.03 Å of the higher symmetry of space group P2_1/m."]}, "run_times": {"this_property": ["Our DFT code, r²SCAN single point (18 atoms, 36 k-points): 29 s on 4 vCPUs (AMD EPYC).", "Our DFT code, r²SCAN single point (18 atoms, 150 k-points): 12 s on 16 vCPUs (AMD EPYC).", "Our DFT code, r²SCAN single point with band energies, 2 runs (18 atoms, 36 k-points): 11 s (bands at 47 k-points) and 18 s (bands at 93 k-points) on 16 vCPUs (AMD EPYC).", "Our DFT code, r²SCAN single point with band energies (18 atoms, 36 k-points, bands at 27 k-points): 45 s on 4 vCPUs (AMD EPYC).", "Our DFT code, HSE06 single point with band energies (18 atoms, 36 k-points, bands at 2 k-points): 88 s on 16 vCPUs (AMD EPYC).", "Our DFT code, r²SCAN single point with band energies (18 atoms, 64 k-points, bands at 4 k-points): 38 s on 4 vCPUs (Intel Xeon).", "Our DFT code, r²SCAN DFPT Γ-point phonons, permittivity and Born charges with their ground state (18 atoms, 60 k-points, further k-points of its own for the field's response): 46 s on 16 vCPUs (AMD EPYC).", "pydefect, finite-size charge corrections, 31 runs: 1 to 5 s each on 4 vCPUs, summing to 94 s.", "Its runs, timed or not, include those on the perfect crystal, and the semilocal search for the defect's structures."]}}